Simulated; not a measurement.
{"formula": "La2YNi2", "space_group": "Cmmm", "property": "optical response and colour of a metal", "method": {"name": "r²SCAN", "program": "dft", "known_error": "In our tests on 21 metals, its reflectance near 633 nm missed the measured one by 4 percentage points in the median, but by 19 to 28 in copper, TiN and AuAl₂, and in an earlier test by 38 in VN."}, "notes": ["The spectrum is that of independent particles, without local fields or spin–orbit coupling. The free electrons' damping isn't calculated, but taken as 0.1 eV. The transitions between bands are smeared by 0.1 eV, and their lifetimes, which would smooth peaks and dips, are left out.", "A reflectance is a flat surface's at normal incidence, and the colour is that of its mirror reflection in daylight. They and ε are means over polarisations. The film is free-standing and has that mean ε, and the sunlight is AM1.5G. The sphere is far smaller than the wavelength, and a value for a range is a mean over photon energy.", "r²SCAN misplaces the f levels of La, so the transitions from or to them are unreliable.", "The lowest plasmon is taken as the first energy at which ε₁ rises through zero with an ε₂ under 2, or under 5 if that zero is sharp. The strongest peak of energy loss can lie far higher. Over 8 eV ε₁ often grazes zero, so the plasmon can be many eV wide, and another zero could have counted. Its energy hasn't been tested against measurement."], "values": {"unscreened_plasma_energy_of_free_electrons_eV": 3.14, "least_unscreened_plasma_energy_over_polarisations_eV": 2.29, "polarisation_of_plasmon_and_onset": "along a", "lowest_plasmon_eV": 11.5, "interband_onset_eV": null, "reflectance_percent": {"450 nm": 59, "550 nm": 58, "633 nm": 59, "650 nm": 60}, "permittivity_at_633_nm": {"ε1": -4.5, "ε2": 21}, "interband_ε2": {"0.5 eV": 62, "0.75 eV": 53, "1 eV": 43, "1.25 eV": 34, "1.5 eV": 29, "2 eV": 21, "3 eV": 12, "5 eV": 5.1}, "plasmonic_quality_−ε1/ε2_at_633_nm": 0.21, "colour_CIELAB": {"L*": 81, "a*": 1, "b*": -1, "C*": 1}, "sunlight_absorbed_by_an_opaque_piece_percent": 38, "daylight_through_a_10_nm_film_percent": 22, "width_of_hyperbolic_range_eV": 0.0, "absorption_of_a_small_sphere_in_water_um2_per_um3": {"400 to 700 nm": 16, "700 to 1350 nm": 4.5}, "mean_interband_ε2_from_800_to_2500_nm": 43}, "structure": {"cell": {"a": 4.431, "b": 14.219, "c": 3.966}, "sites": [["La", "4i", 0, 0.1487, 0], ["Y", "2c", 0.5, 0, 0.5], ["Ni", "4j", 0, 0.2969, 0.5]], "relaxed_in": "r²SCAN", "starting_structure": "a calculated one from the Alexandria database"}, "ground_state": {"method": "r²SCAN", "program": "dft", "energy_above_hull_meV_per_atom": 78, "magnetic_order": "none"}, "notes_on_the_results": {"notes": ["The free electrons' plasma energy is 3.14 eV (3.6 along a, 2.3 along b and 3.4 along c). The plasmon is given for light polarised along a, where the crystal conducts best. That polarisation's ε₁ first rises through zero at 0.53 eV, but with an ε₂ of 60 that is too damped to count as a plasmon. The lowest zero that is sharp, or has little loss, is the plasmon at 11.50 eV.", "For light polarised along a, the ε₂ of the transitions between bands is already over 1 at 0.3 eV, the lowest energy that is looked at, so no onset is given. A clear window, in which it stays under 1 just above the plasmon, is looked for only where the plasmon lies under 5 eV.", "At 633 nm, depending on the polarisation, it reflects 56% along a, 60% along b and 62% along c, a contrast of 6 points.", "The absorption of a small sphere of it in water has no strong, clear peak between 0.5 and 5 eV, but rises to 104 μm² per μm³ by 5 eV. The sphere's plasmon needs ε₁ near −3.5 and a small ε₂.", "From 0.3 eV, the lowest energy that is looked at, to 1.11 eV, ε₁ is negative for one polarisation and positive for another, and that is the widest of several such stretches. But to count as hyperbolic it has to be larger in size than ε₂ in both, and no such range is 0.05 eV wide. Within that stretch it comes nearest at 0.82 eV, where ε is −11 + 62i along a, 8.6 + 51i along b and −0.84 + 44i along c."]}, "run_times": {"this_property": ["r²SCAN single point with independent-particle optics (5 atoms, 448 k-points, 112-point k-mesh for the optics, 111 bands, k·p interpolation between the k-points): 76 s on 4 vCPUs (AMD EPYC)."]}}